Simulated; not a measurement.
{"material": "P6/mmm LaGa₂(0001) on P6₃/mcm Ti₅Si₃(0001)", "family": "joints between two conductors", "design": {"substrate": "Ti5Si3", "film": "LaGa2", "fit": 1}, "method": "One abrupt interface between two stoichiometric slabs in vacuum, at 0 K, with the film strained to the substrate. Indices are on the axes of each space group's standard setting. Each crystal was relaxed beforehand in r²SCAN+rVV10 in VASP. The learned potential PET-MAD ranked its faces and endings, and with D3 chose the arrangement, and but for magnetic metals and some other magnets set the film's thinning and inner displacements and each slab's far face, which DFT holds as they are. r²SCAN+rVV10 in our DFT code (PAW, 480 eV, dipole correction) relaxed up to 6 Å on each side of the interface, and the same atoms of each slab alone, for up to three pairs of endings. The values are those of the pair with the highest work of separation less the cost of its two cuts, which is the potential's less what the bare slabs gain in DFT.", "check_against_measurements": {"summary": "The works were compared with published values for 30 pairs. The 6 pairs of solid elements, whose values rest on estimated surface energies, were 0.27 J/m² off (root mean square), but the 24 of a metal on a carbide, nitride or boride, mostly measured as liquid drops and then raised by 28% (the median by which the solid metals' calculated surface energies exceed their liquids' measured surface tensions), were 1.3 J/m² too high on average, and their differences hardly beat predicting none (1.15 against 1.26 J/m²). The work functions of 41 faces, nearly all of elements, were 0.31 eV off, and 0.11 eV too low on average. Works between other compounds, and the distance, are unchecked. About a fifth of the library was added after this comparison: most of its magnets, ordered alloys and semimetals, every crystal of over 24 atoms, and those with Pr, Nd or a noble gas.", "properties": {"work of separation": {"bar": "missed, with an error in a change of 1.18 J/m², against a bar of 0.45 and 1.44 for predicting no change", "least_change_taken_as_resolved": "1.45 J/m²"}, "contact potential": {"bar": "missed, with an error in a change of 0.41 eV, against a bar of 0.30 and 0.82 for predicting no change", "least_change_taken_as_resolved": "0.45 eV"}}}, "warnings": ["Nothing tests how far the two crystals would react in time, or whether this interface could be grown. Other faces, endings or oxygen contents can give very different values."], "substrate": {"formula": "Ti5Si3", "space_group": "P6_3/mcm", "lattice_lengths_A": [7.44, 7.44, 5.104], "face": "(0001)", "cells_in_the_ending": 1, "outer_planes_before_relaxing": "Ti₂, Ti₃Si₃ at 1.3 Å, Ti₂ at 2.6 Å", "on_the_relaxed_bare_face": "each element's outermost atom lies at a depth of 0.0 Å for Ti and 1.1 Å for Si", "bare_work_function_eV": 2.91}, "film": {"formula": "LaGa2", "space_group": "P6/mmm", "lattice_lengths_A": [4.283, 4.283, 4.457], "face": "(0001)", "cells_in_the_ending": 1, "outer_planes_before_relaxing": "Ga₂, La at 2.2 Å", "on_the_relaxed_bare_face": "each element's outermost atom lies at a depth of 0.0 Å for Ga and 1.9 Å for La", "note": "The lattice lengths are the unstrained crystal's, and the bare levels the strained film's.", "bare_work_function_eV": 4.33}, "fit": "3 cells of LaGa₂(0001) on 1 of Ti₅Si₃(0001), with [01-10] along [11-20], in 47.9 Å² and 67 atoms; the film is strained by +0.3% and +0.3% in the plane and −0.3% along its normal", "values": {"work_of_separation_J_per_m2": 3.36, "shortest_distance_across_A": 2.56, "contact_potential_eV": 1.42}, "standard_errors": {}, "definitions": {"work_of_separation_J_per_m2": "The energy to part the interface into two relaxed slabs, with the film still strained.", "shortest_distance_across_A": "The shortest distance between an atom of the substrate and one of the film.", "contact_potential_eV": "The film's work function less the substrate's, on the bare faces that join."}, "search": ["the learned potential PET-MAD, with D3's dispersion, relaxed 48 placings of 6 pairs of endings, and has a work of separation of 3.55 J/m² for this one", "Ti₅Si₃ ends, before relaxing and in one cell of its face, in Ti₂, Ti₃Si₃ at 1.3 Å, Ti₂ at 2.6 Å", "LaGa₂ ends, before relaxing and in one cell of its face, in Ga₂, La at 2.2 Å"], "other_endings": ["in the same DFT with Ti₅Si₃ ending in Ti₃Si₃, Ti₂ at 1.3 Å, Ti₃Si₃ at 2.6 Å and LaGa₂ ending in La, Ga₂ at 2.2 Å, which ranks 0.59 J/m² behind: contact potential −0.99 eV and work of separation 2.76 J/m², with a bare work function of 4.41 eV for Ti₅Si₃, a bare work function of 3.42 eV for LaGa₂ and La–Si nearest across (its joined cell's furthest atom, of Ti, moved 0.22 Å)", "in the same DFT with Ti₅Si₃ ending in Ti, Ti₃Si₃ at 1.3 Å, Ti₂ at 2.6 Å (the cut goes through a plane of Ti₂, and leaves it partly filled, with Ti), which ranks 0.59 J/m² behind: contact potential +1.08 eV and work of separation 2.81 J/m², with a bare work function of 3.25 eV for Ti₅Si₃ and Ga–Si nearest across (its joined cell's furthest atom, of Ga, moved 0.34 Å)"], "bonding": "shortest distance across 2.56 Å (Ga–Si, the film's atom first); contacts within 1.17 times their covalent radii and 0.7 Å of both atoms' shortest: Ga–Si 6.3 per nm² at 2.56 Å, Ga–Ti 43.8 per nm² at 2.83–3.12 Å, La–Ti 4.2 per nm² at 3.53 Å", "structure": {"cell_A": [[7.44, 0.0, 0.0], [-3.72, 6.443, 0.0], [0.0, 0.0, 38.4]], "symbols": "Ti Ti Ti Si Si Si Ti Ti Ti Ti Ti Si Si Si Ti Ti Ti Ti Ti Si Si Si Ti Ti Ti Ti Ti Si Si Si Ti Ti Ti Ti Ti Si Si Si Ti Ti La Ga Ga La Ga Ga La Ga Ga La Ga Ga La Ga Ga La Ga Ga La Ga Ga La Ga Ga La Ga Ga", "substrate_atoms": 40, "positions_from_the_learned_potential_A": [[-2.81, 4.87, 7.53], [5.63, 0.0, 7.53], [0.91, 1.57, 7.52], [-1.45, 2.51, 7.43], [2.9, 0.0, 7.43], [2.27, 3.94, 7.43], [-0.0, 4.3, 8.49], [3.72, 2.15, 8.49], [6.52, 1.6, 9.95], [-1.87, 6.44, 9.94], [2.8, 4.84, 9.95], [-2.25, 3.9, 9.91], [4.51, 0.0, 9.91], [1.47, 2.54, 9.91], [3.72, 2.15, 11.18], [-0.0, 4.29, 11.18], [4.65, 4.83, 12.46], [1.86, 6.44, 12.46], [0.93, 1.61, 12.46], [-1.46, 2.53, 12.46], [-0.8, 6.44, 12.46], [2.26, 3.92, 12.46], [-0.0, 4.3, 13.73], [3.72, 2.15, 13.73], [6.52, 1.6, 15.01], [-1.87, 6.44, 15.0], [2.8, 4.84, 15.0], [5.18, 3.91, 15.01], [0.79, 6.44, 15.01], [1.46, 2.54, 15.01], [3.72, 2.15, 16.3], [-0.0, 4.3, 16.3], [-2.81, 4.87, 17.51], [1.9, 6.44, 17.51], [0.92, 1.58, 17.51], [-1.49, 2.59, 17.44], [2.98, 0.0, 17.44], [2.23, 3.86, 17.44], [-0.0, 4.3, 18.91], [3.72, 2.15, 18.91], [-0.0, 4.3, 30.97], [6.2, 2.15, 29.04], [4.96, 4.3, 29.08], [0.0, 4.3, 26.74], [6.2, 2.15, 24.6], [4.96, 4.3, 24.6], [0.0, 4.3, 22.39], [-1.04, 1.81, 19.82], [-2.39, 4.14, 20.39], [7.44, 0.0, 30.97], [2.48, 4.3, 29.04], [1.24, 6.44, 29.08], [0.0, 0.0, 26.74], [2.48, 4.3, 24.6], [4.96, 0.0, 24.6], [-0.0, 0.0, 22.4], [2.68, 4.65, 19.82], [4.77, 0.0, 20.39], [3.72, 2.15, 30.97], [-1.24, 6.44, 29.04], [1.24, 2.15, 29.08], [3.72, 2.15, 26.74], [2.48, 0.0, 24.6], [1.24, 2.15, 24.6], [3.73, 2.15, 22.39], [2.07, 0.0, 19.81], [1.33, 2.31, 20.4]], "relaxed_positions_A": [[-2.81, 4.87, 7.53], [5.63, 0.0, 7.53], [0.91, 1.57, 7.52], [-1.45, 2.51, 7.43], [2.9, 0.0, 7.43], [2.27, 3.94, 7.43], [-0.0, 4.3, 8.49], [3.72, 2.15, 8.49], [6.52, 1.6, 9.95], [-1.87, 6.44, 9.94], [2.8, 4.84, 9.95], [-2.25, 3.9, 9.91], [4.51, 0.0, 9.91], [1.47, 2.54, 9.91], [3.72, 2.15, 11.18], [-0.0, 4.29, 11.18], [4.65, 4.83, 12.46], [1.86, 6.44, 12.46], [0.93, 1.61, 12.46], [-1.46, 2.53, 12.46], [-0.8, 6.44, 12.46], [2.26, 3.92, 12.46], [0.0, 4.29, 13.73], [3.72, 2.15, 13.73], [6.52, 1.6, 14.99], [-1.88, 6.44, 14.99], [2.8, 4.85, 14.99], [5.19, 3.9, 15.02], [0.78, 6.44, 15.02], [1.47, 2.54, 15.02], [3.72, 2.15, 16.3], [-0.0, 4.3, 16.3], [-2.82, 4.88, 17.52], [1.91, 6.44, 17.52], [0.9, 1.57, 17.52], [-1.49, 2.58, 17.46], [2.98, 0.0, 17.46], [2.23, 3.86, 17.45], [0.0, 4.3, 18.86], [3.72, 2.15, 18.86], [-0.0, 4.3, 31.0], [6.2, 2.15, 29.06], [4.96, 4.29, 29.1], [0.0, 4.3, 26.76], [6.2, 2.15, 24.62], [4.96, 4.3, 24.62], [-0.0, 4.3, 22.39], [-1.09, 1.89, 19.89], [-2.4, 4.16, 20.37], [7.44, 0.0, 31.0], [2.48, 4.29, 29.06], [1.24, 6.44, 29.1], [0.0, 0.0, 26.76], [2.48, 4.3, 24.62], [4.96, 0.0, 24.62], [0.0, 0.0, 22.39], [2.63, 4.56, 19.88], [4.8, 0.0, 20.37], [3.72, 2.15, 31.0], [-1.24, 6.44, 29.06], [1.24, 2.15, 29.1], [3.72, 2.15, 26.76], [2.48, 0.0, 24.62], [1.24, 2.15, 24.62], [3.72, 2.15, 22.39], [2.18, 0.0, 19.89], [1.32, 2.29, 20.37]], "largest_force_eV_per_A": 0.051}, "run_times": ["structure search with the learned potential PET-MAD and D3 (67 atoms): 169 s on 16 vCPUs (AMD EPYC).", "r²SCAN+rVV10 relaxation of a slab in our DFT code, 5 runs (40 to 67 atoms): 53 to 293 s each on 16 vCPUs (AMD EPYC, Intel Xeon).", "r²SCAN+rVV10 single point of a slab in our DFT code, 5 runs (40 to 67 atoms): 40 to 146 s each on 16 vCPUs (AMD EPYC, Intel Xeon).", "r²SCAN+rVV10 relaxation of a slab in our DFT code, 3 runs (27 to 67 atoms): 186 to 615 s each on 16 vCPUs (AMD EPYC, Intel Xeon).", "r²SCAN+rVV10 single point of a slab in our DFT code, 3 runs (27 to 67 atoms): 66 to 338 s each on 16 vCPUs (AMD EPYC)."]}